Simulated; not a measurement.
{"formula": "CuS", "space_group": "Cmcm", "property": "Bader charges", "method": {"name": "r²SCAN, with Bader's analysis of the density", "program": "our DFT code", "known_error": "In our tests on over 100 crystals, our DFT code's and VASP's mean charges of an element differed by 0.01 e in the median, and by about 0.3 e at most, in perchlorates, where our DFT code's match a calculation with all the electrons."}, "notes": ["Sites are numbered by element in the order of the structure's list, and are given only where an element's atoms differ by 0.05 e or more.", "A Bader charge is not an oxidation state: in a salt it's usually smaller, and in an alloy it also counts how the atoms share the space.", "Our own script averages the atoms' charges, and gives any maximum of the density on a bond between two like atoms of a non-metal or metalloid to those atoms.", "Electrons between the atoms, as in an electride, count as an atom's unless the density has a maximum there.", "The remaining notes are on the crystal's structure and ground state.", "A real form can lie above another if it is made at high pressure or temperature. DFT can also misrank two forms, as r²SCAN puts rutile above anatase, and hcp Co above bcc."], "caution": "The crystal's structure or ground state is in some doubt; see the notes after the results.", "structure": {"cell": {"a": 3.76, "b": 6.549, "c": 16.327}, "sites": [["Cu", "4c", 0, 0.1372, 0.25], ["Cu", "8f", 0, 0.1627, 0.6072], ["S", "4c", 0, 0.8055, 0.25], ["S", "8f", 0, 0.4967, 0.5644]], "relaxed_in": "r²SCAN", "starting_structure": "a measured one from the Crystallography Open Database"}, "values": {"mean_charges_e": {"Cu": 0.56, "S": -0.56}, "charges_of_unlike_sites_e": {"S1": -0.84, "S2": -0.42}, "mean_basin_volumes_Å3": {"Cu": 13.2, "S": 20.3}}, "ground_state": {"method": "r²SCAN", "program": "our DFT code", "energy_above_hull_meV_per_atom": 8, "magnetic_order": "none"}, "notes_on_the_results": {"notes": ["The remaining notes are on the crystal's structure and ground state.", "The crystal lies 8 meV per atom above another structure of this formula, one from our own calculations in space group R-3m."]}, "run_times": {"this_property": ["Our DFT code, r²SCAN single point with Bader charges (12 atoms, 507 k-points): 12 s on 16 vCPUs (AMD EPYC)."]}}